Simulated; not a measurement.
{"formula": "CsSnIBr2", "space_group": "P4/mmm", "property": "orbital make-up of the electronic states", "method": {"name": "r²SCAN+rVV10, with Löwdin's projections of the states", "program": "our DFT code", "known_error": "In our tests on 61 crystals, our DFT code and VASP agreed within 0.05 eV on a centre and 1 point on a share nine times in ten, but another choice of orbitals often changes a share by 10 to 60% of itself, and typically moves a centre by 0.1 eV, or by 0.3 for an early metal's d and 0.7 for a metal's p."}, "notes": ["Our DFT code projects the states on free atoms' orbitals, made orthogonal by Löwdin's method, and our own script averages over energy, so counts and shares are approximate.", "A shell's centre is the mean energy of the middle 80% of its filled states, over all its element's atoms, and its marks are the means around their 10% and 90% points. Its count includes its share of the bonds, so a formally empty shell has one too.", "Energies are from the valence-band top, and states are counted down to −17 eV. A shell may have gaps between its marks, so its centre is a mean and needn't be a level. Weight in a distant band can pull a mark far out, and the centre too.", "The shares of the highest filled and the lowest empty state are means over any states that are degenerate with them. Those within 0.3 eV can differ, since a flatter band nearby can outweigh that state.", "The rest of the states lies in shells that aren't named, such as most elements' outer s, or in no orbital, as between the atoms. Most metals' empty p shells aren't projected on, so their neighbours' counts and shares take in part of that weight.", "The empty d shell of Cs isn't projected on, so the other atoms' shares take in part of that weight.", "These states are calculated without spin–orbit coupling, which would split Br 4p, Cs 5p, I 5p and Sn 5p, and could mix or swap the make-up of the band edges.", "The remaining notes are on the crystal's structure and ground state.", "With spin–orbit coupling a gap in r²SCAN+rVV10 is usually too narrow, so it needn't be nearer the real one than the gap without."], "caution": "Some of these results are doubtful; see the notes after them.", "structure": {"cell": {"a": 5.778, "c": 6.171}, "sites": [["Cs", "1a", 0, 0, 0], ["Sn", "1d", 0.5, 0.5, 0.5], ["I", "1c", 0.5, 0.5, 0], ["Br", "2e", 0, 0.5, 0.5]], "relaxed_in": "r²SCAN+rVV10", "starting_structure": "a calculated one from the Alexandria database"}, "values": {"filled_shells": {"Cs 5p": {"electrons_per_atom": 6.0, "centre_eV": -9.69, "lower_mark_eV": -9.7, "upper_mark_eV": -9.7}, "Sn 5s": {"electrons_per_atom": 1.9, "centre_eV": -6.71, "lower_mark_eV": -10.0, "upper_mark_eV": -1.8}, "Sn 5p": {"electrons_per_atom": 1.6, "centre_eV": null, "lower_mark_eV": null, "upper_mark_eV": -2.5}, "I 5p": {"electrons_per_atom": 5.4, "centre_eV": -3.51, "lower_mark_eV": -5.3, "upper_mark_eV": -2.7}, "Br 4p": {"electrons_per_atom": 5.5, "centre_eV": -3.87, "lower_mark_eV": -5.7, "upper_mark_eV": -2.9}}, "shares_within_0.3_eV_of_the_valence_band_top_percent": {"Sn 5s": 31, "Br 4p": 31, "Sn 5p": 23, "I 5p": 11, "the rest": 5}, "shares_within_0.3_eV_of_the_conduction_band_bottom_percent": {"Sn 5p": 81, "I 5p": 4, "Br 4p": 1, "Sn 5s": 1, "the rest": 13}, "shares_of_the_highest_filled_state_percent": {"Sn 5s": 42, "Br 4p": 36, "I 5p": 21, "the rest": 1}, "shares_of_the_lowest_empty_state_percent": {"Sn 5p": 86, "the rest": 14}}, "ground_state": {"method": "r²SCAN+rVV10", "program": "our DFT code", "energy_above_hull_meV_per_atom": 20, "magnetic_order": "none"}, "notes_on_the_results": {"notes": ["Part of Sn 5p lies far down, among the s bands, which pull its lower mark down to −15.4 eV, and can pull its centre too, which comes out at −6.01 eV, so neither is given as a value.", "The highest energy at which Cs 5p holds most of the states is −9.61 eV, and the next band begins 0.25 eV above that.", "At the valence-band top the band is so light that few k-points lie near it, so the shares within 0.3 eV of it may be off by 10 points.", "The remaining notes are on the crystal's structure and ground state.", "In r²SCAN+rVV10, a gap as narrow as this crystal's is often half the real one, or less."]}, "run_times": {"this_property": ["Our DFT code, r²SCAN+rVV10 single point with density of states (5 atoms, 5×5×5 k-mesh, 900-point k-mesh for the density of states): 7 s on 16 vCPUs (AMD EPYC)."]}}